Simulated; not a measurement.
{"formula": "C9H17NO2", "space_group": "P-1", "property": "relaxed structure and formation energy", "method": {"name": "r²SCAN+rVV10", "program": "dft", "known_error": "On molecular and organic crystals with hydrogen in our tests, none with a Hubbard U, it put 14 formation energies 0.1 eV per atom below their measured enthalpies, and made volumes 5% too small, on average. Its competing phases and elements may have used any of our builds. Put on one zero, their energies agreed within 0.13 meV per atom in nine of ten, but about one magnetic run in fifty ended in another state."}, "notes": ["The hull is built from a list of measured and predicted phases of these elements, in the same method. Most of those were relaxed by a learned potential and then loosely by DFT, which in a few left the potential's cell as it was.", "The formation energy leaves out zero-point energy, which matters with so much hydrogen, and in our tests those of compounds rich in N–H bonds lay 0.06 to 0.19 eV per atom below their measured enthalpies.", "The cohesive energy is relative to free atoms, and not to free molecules.", "An organic compound can lie far above the hull and still keep, since its bonds change only over high barriers.", "The groups are judged by their atoms' distances, and leave out bonds to metals.", "A label such as C1 counts that element's sites, in the structure's order.", "The formation energy is relative to graphite, H₂ molecules, O₂ molecules and N₂ molecules.", "Our list of phases has no other structure of this formula, so none was compared.", "In a crystal of molecules, the gap in r²SCAN+rVV10 was typically 35 to 45% narrower than by G₀W₀ in our tests."], "values": {"formation_energy_eV_per_atom": -0.306, "energy_above_hull_meV_per_atom": 78, "cohesive_energy_eV_per_atom": 4.43, "band_gap_eV": 5.32, "gap_is_direct": false, "least_direct_gap_eV": 5.39, "density_g_per_cm3": 1.37, "volume_Å3_per_atom": 7.18, "magnetic_order": "none", "covalent_groups_of_non_metals_per_formula_unit": {"C9H17NO2": 1}, "dimensions_of_bonding": 0, "is_polar": false, "nearest_neighbours_Å": {"H–N": 1.03, "C–H": 1.09, "C–O": 1.26}, "neighbours": {"C1, C2, C3, C6, C7 and C9": "2 H at 1.09 to 1.10 Å (105 to 106° apart) and 2 C at 1.52 to 1.54 Å (C–C–C 114 to 118°)", "C4": "1 H at 1.09 Å, 1 N at 1.49 Å and 2 C at 1.54 Å", "C5": "2 O at 1.26 and 1.27 Å (124° apart) and 1 C at 1.54 Å", "C8": "1 H at 1.10 Å and 3 C (1 at 1.53 and 2 at 1.54 Å)", "H1, H3, H4, H5, H7, H8, H9, H10, H11, H12, H14, H15, H16 and H17": "1 C at 1.09 to 1.10 Å", "H2 and H13": "1 N at 1.03 to 1.04 Å, facing 1 O at 1.77 to 1.92 Å (N–H···O 162 to 163°)", "H6": "1 N at 1.04 Å, facing 1 O at 1.73 Å (N–H···O 165°)", "O1 and O2": "1 C at 1.26 to 1.27 Å", "N": "3 H (1 at 1.03 and 2 at 1.04 Å) and 1 C at 1.49 Å"}, "lowest_mixture_of_other_formulas": [{"formula": "CH4", "space_group": "I-43m", "share_of_atoms": 0.431, "formation_energy_eV_per_atom": -0.258, "structure_is_from": "the Materials Project"}, {"formula": "NH3·H2O", "space_group": "Pbca", "share_of_atoms": 0.241, "formation_energy_eV_per_atom": -0.675}, {"formula": "C", "share_of_atoms": 0.224}, {"formula": "H2O", "space_group": "R-3", "share_of_atoms": 0.103, "formation_energy_eV_per_atom": -1.067, "structure_is_from": "the Materials Project"}], "energy_above_that_mixture_meV_per_atom": 78}, "structure": {"cell": {"a": 5.233, "b": 6.257, "c": 13.526, "alpha": 93.66, "beta": 99.61, "gamma": 106.22}, "sites": [["C", "2i", 0.0471, 0.2635, 0.4231], ["C", "2i", 0.1316, 0.2861, 0.2378], ["C", "2i", 0.1665, 0.4035, 0.3441], ["C", "2i", 0.1623, 0.7964, 0.8209], ["C", "2i", 0.1847, 0.1784, 0.903], ["C", "2i", 0.2642, 0.8141, 0.5961], ["C", "2i", 0.2712, 0.1431, 0.7268], ["C", "2i", 0.2988, 0.0511, 0.8286], ["C", "2i", 0.399, 0.0558, 0.6457], ["H", "2i", 0.0802, 0.5441, 0.3374], ["H", "2i", 0.0417, 0.7771, 0.9618], ["H", "2i", 0.0569, 0.1221, 0.6977], ["H", "2i", 0.1266, 0.1195, 0.4301], ["H", "2i", 0.1232, 0.3672, 0.4962], ["H", "2i", 0.1051, 0.5467, 0.9148], ["H", "2i", 0.2192, 0.1465, 0.2396], ["H", "2i", 0.2489, 0.4072, 0.1952], ["H", "2i", 0.2858, 0.7108, 0.7859], ["H", "2i", 0.3323, 0.7992, 0.5244], ["H", "2i", 0.3387, 0.6969, 0.6409], ["H", "2i", 0.3836, 0.479, 0.3729], ["H", "2i", 0.3696, 0.7752, 0.9649], ["H", "2i", 0.364, 0.3247, 0.7421], ["H", "2i", 0.3936, 0.1651, 0.586], ["H", "2i", 0.3857, 0.9195, 0.3242], ["H", "2i", 0.5145, 0.0813, 0.8604], ["O", "2i", 0.0049, 0.2663, 0.8684], ["O", "2i", 0.2783, 0.1868, 0.9963], ["N", "2i", 0.1714, 0.7217, 0.9238]], "relaxed_in": "r²SCAN+rVV10", "before_relaxation": {"source": "a measured one from the Crystallography Open Database", "space_group": "P-1", "cell": {"a": 5.397, "b": 6.338, "c": 13.743, "alpha": 94.49, "beta": 98.66, "gamma": 105.94}, "sites": [["C", "2i", 0.0441, 0.2542, 0.4161], ["C", "2i", 0.1187, 0.2765, 0.2321], ["C", "2i", 0.157, 0.3911, 0.3381], ["C", "2i", 0.1667, 0.8019, 0.8227], ["C", "2i", 0.1922, 0.1792, 0.9077], ["C", "2i", 0.2569, 0.8217, 0.5989], ["C", "2i", 0.2743, 0.1461, 0.7327], ["C", "2i", 0.3002, 0.0529, 0.832], ["C", "2i", 0.3918, 0.057, 0.6503], ["H", "2i", 0.0818, 0.5135, 0.3347], ["H", "2i", 0.0816, 0.781, 0.9577], ["H", "2i", 0.0893, 0.121, 0.7078], ["H", "2i", 0.1063, 0.1245, 0.4164], ["H", "2i", 0.1114, 0.3409, 0.4808], ["H", "2i", 0.1227, 0.5776, 0.9165], ["H", "2i", 0.1863, 0.1498, 0.2347], ["H", "2i", 0.2217, 0.3782, 0.1941], ["H", "2i", 0.2673, 0.7284, 0.7853], ["H", "2i", 0.3079, 0.8093, 0.5345], ["H", "2i", 0.3227, 0.7204, 0.6375], ["H", "2i", 0.3437, 0.4541, 0.3618], ["H", "2i", 0.3458, 0.7693, 0.9552], ["H", "2i", 0.354, 0.3049, 0.7455], ["H", "2i", 0.3987, 0.1561, 0.5998], ["H", "2i", 0.4289, 0.9347, 0.3223], ["H", "2i", 0.4873, 0.0788, 0.8571], ["O", "2i", 0.0172, 0.2655, 0.8767], ["O", "2i", 0.2851, 0.1868, 0.9981], ["N", "2i", 0.1806, 0.7246, 0.9233]]}}, "measured": ["Measured at an unlisted temperature: a = 5.397 Å, b = 6.338 Å, c = 13.743 Å, α = 94.49°, β = 98.66° and γ = 105.94° (Crystal Growth & Design, 2005; COD 4505019). The relaxed volume is 6.1% smaller. In the measured cell, the relaxed fractional coordinates put every atom but H within 0.13 Å of its measured place, and every H within 0.25 Å. A measured place of H is often rough, above all where it was found with X-rays, which hardly see H and put it too near the atom that it is bonded to."], "notes_on_the_results": {"notes": ["DFT reaches this structure both by itself and after a learned potential has taken the relaxation's first steps. No distortion of lower symmetry was looked for, except any that an order of spins or orbitals brings, so the crystal may be unstable against one.", "Its volume ends 6% smaller than in the measured structure from which it began. The calculation leaves out thermal and zero-point expansion.", "The strongest bonds, judged by their lengths, form separate C₉H₁₇O₂N groups, and the shortest contact between those is H–O at 1.73 Å. Between atoms other than H it is O–N at 2.75 Å.", "No moments survive from a start with parallel spins.", "The band gap is indirect, from the zone-boundary point k = (0, 0, 0.5) to a point near k = (0.34, −0.23, 0.32). The least direct gap lies at a point near k = (0.33, −0.13, 0.17). Here k is in the reciprocal axes of the conventional cell."]}, "run_times": {"relaxation_and_ground_state": ["The learned potential PET-MAD, first guess at the structure, which DFT may not use (58 atoms): 29 s on 4 vCPUs (AMD EPYC).", "r²SCAN+rVV10 single point, 2 runs (58 atoms, 24 k-points, spin-polarised): 8 to 13 s each on 16 vCPUs (Intel Xeon).", "r²SCAN+rVV10 relaxation, 4 runs (58 atoms): from 12 s (18 k-points, 10 steps) to 24 s (112 k-points, 2 steps) on 16 vCPUs (Intel Xeon), summing to 79 s.", "r²SCAN+rVV10 single point with band energies, 3 runs (58 atoms, 24 k-points): from 8 s (bands at 45 k-points) to 23 s (bands at 108 k-points) on 16 vCPUs, summing to 46 s.", "Together these used 41 vCPU-minutes."]}}